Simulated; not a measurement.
{"formula": "CaZn2MnF8", "space_group": "I-4", "property": "piezoelectric response", "method": {"name": "r²SCAN+U (U = 1.7 eV on Mn), from the Berry phases and stresses of strained cells, the Born charges and the vibrations at Γ, at 0 K", "program": "dft", "known_error": "In our tests of r²SCAN on three crystals like wurtzite, d₃₃ was 2 to 20% from the measured one, and a soft crystal's coefficients, or those whose electrons' and atoms' parts largely cancel, can be much further off; none of those tests was on a magnet."}, "notes": ["The coefficients are the independent ones of one domain, in Voigt's notation, with x along a and y in the plane of a and b. e is for a held strain, and d for a free crystal. Both change sign in the inverted crystal.", "The remaining notes are on the crystal's structure and ground state.", "In our tests on five chlorides and bromides, the gap in r²SCAN with a U was up to 1.5 eV too narrow. We have tested no fluoride, whose gap may be several eV too narrow.", "r²SCAN+U can choose the wrong magnetic order, or give one to a crystal that really has none."], "caution": "The crystal's structure or ground state is in some doubt; see the notes after the results.", "values": {"largest_longitudinal_e_C_per_m2": null, "largest_longitudinal_d_pC_per_N": null, "largest_shear_d_pC_per_N": null, "size_of_hydrostatic_d_pC_per_N": null, "largest_longitudinal_g_mV_m_per_N": null, "largest_thickness_coupling_k2_percent": null, "largest_shear_thickness_coupling_k2_percent": null, "largest_clamped_film_e31f_C_per_m2": null, "largest_harvesting_figure_GPa": null, "e_C_per_m2": null, "d_pC_per_N": null}, "structure": {"cell": {"a": 5.18, "c": 10.783}, "sites": [["Ca", "2a", 0, 0, 0], ["Zn", "2b", 0, 0, 0.5], ["Zn", "2c", 0, 0.5, 0.25], ["Mn", "2d", 0, 0.5, 0.75], ["F", "8g", 0.1806, 0.2619, 0.5928], ["F", "8g", 0.1931, 0.7624, 0.1627]], "relaxed_in": "r²SCAN+U (U = 1.7 eV on Mn)", "starting_structure": "a calculated one from the Alexandria database"}, "ground_state": {"method": "r²SCAN+U", "program": "dft", "energy_above_hull_meV_per_atom": 27, "magnetic_order": "ferromagnetic", "kind_of_order_is_decided_in_this_method": false}, "notes_on_the_results": {"notes": ["No reliable coefficients were found. With the atoms free, the lowest eigenvalue of the elastic constants, which counts a shear's constant twice, is −9.5 GPa. That rests on the vibration at 79 cm⁻¹, a small error in which would change it greatly, so the calculation can't tell whether the crystal is mechanically stable. The lowest eigenvalue belongs to a strain in the proportions ε₁ = −0.2, ε₂ = 0.2, ε₆ = 1, with x along a and y in the plane of a and b. What the strained cells gave in r²SCAN+U follows. Those numbers are for a cell that is held in this shape, and don't count as results. Elastic constants, with the atoms free and no field: C₁₁ = 141, C₁₂ = 76.2, C₁₃ = 53.3, C₃₃ = 129, C₄₄ = 16.2, C₆₆ = 0.9 and C₁₆ = 14.4 GPa. Piezoelectric stress coefficients, with x along a and y in the plane of a and b: e₁₄ = −0.47, e₁₅ = 0.16, e₃₁ = 0.56 and e₃₆ = 0.32 C/m².", "The remaining notes are on the crystal's structure and ground state.", "The magnetic order is undecided, since the lowest states are too close to rank with confidence.", "The gap depends on the order: in r²SCAN+U and on the same k-points, another state, with opposed spins and no net moment, has a gap that is 0.17 eV wider."]}, "run_times": {"this_property": ["r²SCAN+U finite-difference Γ-point phonons with their ground state (12 atoms, 75 k-points, spin-polarised): 71 s on 16 vCPUs (AMD EPYC).", "r²SCAN+U single point with Berry-phase polarisation, 8 runs (12 atoms, 5×5×5 k-mesh, spin-polarised): 8 to 32 s each on 4 vCPUs (AMD EPYC), summing to 2.8 min.", "r²SCAN+U single point with Berry-phase polarisation, 18 runs (12 atoms, 5×5×5 k-mesh, spin-polarised): 9 to 17 s each on 16 vCPUs (AMD EPYC), summing to 3.6 min.", "HSE06 single point (12 atoms, 16 k-points, spin-polarised): 16 s on 16 vCPUs (AMD EPYC).", "HSE06 DFPT permittivity and Born charges with their ground state (12 atoms, 16 k-points, further k-points of its own for the field's response, spin-polarised): 78 s on 16 vCPUs (AMD EPYC).", "Together these used 1.9 vCPU-hours."]}}